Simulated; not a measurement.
{"formula": "KTlO2", "space_group": "R-3m", "property": "point defect", "of": {"defect": "Tl on K's site"}, "method": {"name": "HSE06 supercell at one k-point, with the atoms held where r²SCAN left them after a search in PBEsol, and corrected for its size", "program": "VASP 6.6.1, with our DFT code for the band gap and the permittivities, and pydefect 0.10.1 for the correction"}, "notes": ["Charges from +2 to 0 were calculated, in a supercell of 64 atoms whose images lie 10.0 Å apart. There, at one mean-value k-point, away from Γ, VASP relaxed ten defect structures with PBEsol, and then, with r²SCAN, the best at each charge that the defect held. A relaxation stops, often at its first step in the second functional, once it is predicted to gain under 4 meV more in the first or 8 meV in the second, and that gain is counted. One that runs out of steps may have up to 50 meV left. The size correction (after Kumagai and Oba) uses a static permittivity of 7.9 to 15.1 by axis.", "Only the nearest neighbours are listed, so longer bonds may be left out.", "The remaining notes are on the crystal's structure and ground state.", "The gap in r²SCAN is typically 20 to 30% too narrow, by our tests."], "caution": "Some of these results are doubtful; see the notes after them.", "structure": {"cell": {"a": 3.449, "c": 18.302}, "sites": [["K", "3a", 0, 0, 0], ["Tl", "3b", 0, 0, 0.5], ["O", "6c", 0, 0, 0.232]], "relaxed_in": "r²SCAN", "starting_structure": "a calculated one from the Materials Project"}, "values": {"host_band_gap_eV": 2.08, "stable_charges": [2, 0], "further_charges_may_be_stable": true, "transition_levels": [{"charges": "+2/0", "above_valence_band_eV": 1.55, "below_conduction_band_eV": 0.52}]}, "ground_state": {"method": "r²SCAN", "program": "our DFT code", "energy_above_hull_meV_per_atom": 0, "magnetic_order": "none"}, "notes_on_the_results": {"notes": ["VASP then ran HSE06 on three of the defect's structures and on the perfect cell, with the atoms held. Those are the states that were stable in r²SCAN or might become so, and the hybrid hasn't tested any other charge. The valence-band top is the perfect cell's highest level, moved by r²SCAN's step from its k-point to the true top, and the gap of 2.1 eV is HSE06's by our DFT code. These values leave out spin–orbit coupling, which narrows the ground state's gap by 0.05 eV.", "As the Fermi level rises through the gap, the defect's charge goes from +2 to 0. (+2/0) lies 1.55 eV above the valence-band top and 0.52 eV below the conduction-band bottom. It takes more than one electron at once (negative U), and there the charge +1 lies 0.29 eV higher. No negative state was found to be stable in the gap.", "Counting from the valence-band top, the study from r²SCAN's energies, in the same gap, has (+2/0) at 1.58 eV.", "At a charge of +2, it has 6 O at 2.41 Å, where K had 6 O at 2.72 Å. At a charge of 0, it has 6 O at 2.69 to 2.72 Å, where K had 6 O at 2.72 Å.", "No run was made at a negative charge, since the search stops where PBEsol shows no level of the defect's own for more electrons, so such a state isn't ruled out."], "on_the_method": {"known_error": "This sort of defect wasn't checked systematically, but donors' levels deeper than 0.1 eV were 0.3 eV from measured ones on average, and anion vacancies' 0.5 eV."}}, "run_times": {"this_property": ["Our DFT code, r²SCAN single point (4 atoms, 196 k-points): 5 s on 4 vCPUs (AMD EPYC).", "Our DFT code, HSE06 single point (4 atoms, 256 k-points): 10 s on 16 vCPUs (AMD EPYC).", "Our DFT code, r²SCAN single point with band energies (4 atoms, 432 k-points, bands at 4 k-points): 5 s on 4 vCPUs (AMD EPYC).", "Our DFT code, r²SCAN DFPT Γ-point phonons, permittivity and Born charges with their ground state (4 atoms, 432 k-points, further k-points of its own for the field's response): 13 s on 16 vCPUs (AMD EPYC).", "pydefect, finite-size charge corrections, 10 runs: 2 to 3 s each on 4 vCPUs, summing to 21 s.", "Its runs, timed or not, include those on the perfect crystal, and the semilocal search for the defect's structures."]}}